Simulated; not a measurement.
{"formula": "HgAs2", "space_group": "P-3m1", "property": "lattice thermal conductivity", "of": {"temperature_K": 300}, "method": {"name": "the phonons' Boltzmann equation by relaxation times, with three-phonon and isotope scattering, and wave-like tunnelling between branches, on forces from r²SCAN+rVV10", "program": "The DFT code and phono3py 4.13, with our own scripts for the force constants", "known_error": "In our tests near 300 K, some in PBEsol, crystals that were too anharmonic for this method or had imaginary modes came out at 0.3 to 4 times the measured value."}, "notes": ["Wavevectors q are in the reciprocal axes of the conventional cell.", "The values leave out spin–orbit coupling.", "The remaining notes are on the crystal's structure and ground state.", "With spin–orbit coupling a gap in r²SCAN+rVV10 is usually too narrow, so it needn't be nearer the real one than the gap without."], "caution": "Some of these results are doubtful; see the notes after them.", "values": {"conductivity_W_per_m_K": null}, "structure": {"cell": {"a": 3.551, "c": 7.384}, "sites": [["Hg", "1a", 0, 0, 0], ["As", "2d", "1/3", "2/3", 0.4067]], "relaxed_in": "r²SCAN+rVV10", "starting_structure": "a calculated one from the Alexandria database"}, "ground_state": {"method": "r²SCAN+rVV10", "program": "dft", "energy_above_hull_meV_per_atom": 38, "magnetic_order": "none"}, "notes_on_the_results": {"notes": ["The conductivity isn't settled, since the fitted force constants give imaginary phonons, among them one of 8i cm⁻¹ at q = (0, 5/23, 4/11) (in the Brillouin zone of P-3m1), with 76% of its kinetic energy on Hg and 24% on As, which may be the fit's error or a real instability.", "With the imaginary modes simply left out, phono3py gives 1.3 W/(m K) at 300 K, as a mean over directions, with principal values from 0.15 to 1.8. That is by relaxation times and tunnelling, and without four-phonon scattering. It may be far off, and counts as no value. In our test in DFT, five real crystals with modes of up to 110i cm⁻¹ came out at 0.3 to 1.9 times their measured conductivities.", "A separate calculation of its harmonic spectrum, by frozen waves, found no imaginary mode at its own wavevectors.", "The remaining notes are on the crystal's structure and ground state.", "In r²SCAN+rVV10, a gap as narrow as this crystal's is often half the real one, or less."]}, "run_times": {"this_property": ["Drawing of randomly displaced supercells: 1 s on 4 vCPUs (Intel Xeon).", "r²SCAN+rVV10 single point, 42 runs: from 26 s (18 atoms, 36 k-points) to 4.4 min (21 atoms, 56 k-points) on 4 vCPUs, summing to 49 min.", "r²SCAN+rVV10 single point, 52 runs: from 8 s (18 atoms, 36 k-points) to 96 s (30 atoms, 4×4×4 k-mesh) on 16 vCPUs, summing to 17 min.", "r²SCAN+rVV10 single point, 6 runs: from 3 s (30 atoms, 28 k-points) to 4 s (27 atoms, 36 k-points) on one H100 GPU, summing to 21 s.", "phono3py, harmonic phonons, after a fit of force constants to given forces (3 atoms, 5,819 q-points): 5 s on 16 vCPUs (AMD EPYC).", "phono3py, phonon Boltzmann transport by relaxation times with three-phonon scattering, after a fit of force constants to given forces (3 atoms, 5,819 q-points): 5.4 min on 16 vCPUs (AMD EPYC).", "Together these used 9.4 vCPU-hours and 21 s of an H100."]}}